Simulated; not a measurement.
{"formula": "ZrAg", "space_group": "P4/nmm", "property": "Raman spectrum", "method": {"name": "harmonic modes at Γ, from force constants by perturbation theory in r²SCAN", "program": "The DFT code, with our own scripts for the modes and their symmetries", "known_error": "In our tests on 8 metals, half of 23 measured Raman lines were met within 2.1%, but three were 13 to 15% off."}, "notes": ["The lines' areas aren't calculated.", "The k-points can move a metal's low modes far: in our tests a denser mesh raised one by half in one metal, and made a large imaginary one real in another."], "caution": "Some of these results are doubtful; see the notes after them.", "structure": {"origin_choice": 2, "cell": {"a": 3.48, "c": 6.607}, "sites": [["Zr", "2c", 0.25, 0.25, 0.1443], ["Ag", "2c", 0.25, 0.25, 0.6128]], "relaxed_in": "r²SCAN", "starting_structure": "a measured one from the Crystallography Open Database"}, "values": {"lines_allowed_by_symmetry": 4, "strongest_line_cm-1": null, "strongest_line_percent_of_area": null, "strongest_line_efficiency_1e-9_per_cm_per_sr": null, "total_efficiency_1e-9_per_cm_per_sr": null, "lines": [{"frequency_cm-1": 125, "symmetry": "Eg", "kinetic_energy_and_motion": "Ag 88%"}, {"frequency_cm-1": 132, "symmetry": "A1g", "kinetic_energy_and_motion": "Ag 98%"}, {"frequency_cm-1": 187, "symmetry": "Eg", "kinetic_energy_and_motion": "Zr 88%"}, {"frequency_cm-1": 212, "symmetry": "A1g", "kinetic_energy_and_motion": "Zr 98%"}], "optical_modes_by_where_symmetry_allows_them": {"Raman": "2A1g + 2Eg", "infrared": "A2u + Eu"}}, "ground_state": {"method": "r²SCAN", "program": "dft", "energy_above_hull_meV_per_atom": 0, "magnetic_order": "none"}, "notes_on_the_results": {"notes": ["In r²SCAN the crystal has no gap, so any laser would be in resonance.", "A separate calculation of its harmonic spectrum, by frozen waves, found no imaginary mode at its own wavevectors."]}, "run_times": {"this_property": ["r²SCAN DFPT Γ-point phonons with their ground state (4 atoms, 2,560 k-points): 2.2 min on 16 vCPUs (AMD EPYC)."]}}